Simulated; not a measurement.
{"formula": "NbCoAl2", "space_group": "P4/mmm", "property": "orbital make-up of the electronic states", "method": {"name": "r²SCAN, with Löwdin's projections of the states", "program": "our DFT code", "known_error": "In our tests on 61 crystals, our DFT code and VASP agreed within 0.05 eV on a centre and 1 point on a share nine times in ten, but another choice of orbitals often changes a share by 10 to 60% of itself, and typically moves a centre by 0.1 eV, or by 0.3 for an early metal's d and 0.7 for a metal's p."}, "notes": ["Our DFT code projects the states on free atoms' orbitals, made orthogonal by Löwdin's method, and our own script averages over energy, so counts and shares are approximate.", "A shell's centre is the mean energy of the middle 80% of its filled states, over all its element's atoms, and its marks are the means around their 10% and 90% points. Its count includes its share of the bonds, so a formally empty shell has one too.", "Energies are from the Fermi level, and states are counted down to −12 eV, or −17 for Nb 4d and Al 3p. A shell may have gaps between its marks, so its centre is a mean and needn't be a level. Weight in a distant band can pull a mark far out, and the centre too.", "Densities of states are of both spins, and are converged to about 5%, except beside narrow peaks and in dips. Those at the Fermi level are averaged over about 0.1 eV, so beside a steep edge they take in its tail.", "The rest of the states lies in shells that aren't named, such as most elements' outer s, or in no orbital, as between the atoms. Most metals' empty p shells aren't projected on, so their neighbours' counts and shares take in part of that weight.", "The remaining notes are on the crystal's structure and ground state.", "r²SCAN puts the magnetic metals Cr, Fe and Co too low in energy beside many of their compounds, so one that has been made can seem unstable, most of all where that element is among its competing phases.", "r²SCAN can give a metal moments that are too large, or that the real one lacks, and can choose the wrong order."], "structure": {"cell": {"a": 2.867, "c": 6.814}, "sites": [["Nb", "1a", 0, 0, 0], ["Co", "1b", 0, 0, 0.5], ["Al", "2h", 0.5, 0.5, 0.2984]], "relaxed_in": "r²SCAN", "starting_structure": "a calculated one from the Alexandria database"}, "values": {"filled_shells": {"Nb 4d": {"electrons_per_atom": 4.4, "centre_eV": -2.23, "lower_mark_eV": -5.0, "upper_mark_eV": -0.6}, "Co 3d": {"electrons_per_atom": 8.1, "centre_eV": -1.96, "lower_mark_eV": -3.9, "upper_mark_eV": -0.9}, "Al 3p": {"electrons_per_atom": 2.2, "centre_eV": -3.84, "lower_mark_eV": -7.6, "upper_mark_eV": -1.2}}, "states_at_the_fermi_level_per_eV_per_atom": 0.39, "mean_states_per_eV_per_atom_in_ranges_from_the_fermi_level": {"−1.5 to 0 eV": 0.92, "−0.3 to 0 eV": 0.33, "0 to 0.3 eV": 0.38, "0 to 1.5 eV": 0.45}, "shares_at_the_fermi_level_percent": {"Nb 4d": 51, "Co 3d": 26, "Al 3p": 15, "the rest": 8}, "states_at_the_fermi_level_per_eV_per_atom_of_its_element": {"Nb 4d": 0.79, "Co 3d": 0.42, "Al 3p": 0.12}}, "ground_state": {"method": "r²SCAN", "program": "our DFT code", "energy_above_hull_meV_per_atom": 27, "magnetic_order": "antiferromagnetic"}, "notes_on_the_results": {"notes": ["Within 1.5 eV of the Fermi level the density of states, per eV and atom and averaged over about 0.1 eV, is highest (1.61) at −1.25 eV. It stays above half of that from −2.58 to −0.68 eV, which reaches beyond those 1.5 eV. Within 1.5 eV of the Fermi level it is lowest (0.27) at +0.35 eV."]}, "run_times": {"this_property": ["Our DFT code, r²SCAN single point with density of states (8 atoms, 432 k-points, 2,645-point k-mesh for the density of states, spin-polarised): 17 s on 16 vCPUs (AMD EPYC)."]}}